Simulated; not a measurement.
{"formula": "SiC", "space_group": "F-43m", "property": "Seebeck coefficient against doping and temperature", "of": {"carriers": "holes"}, "method": {"name": "Boltzmann equation at a constant relaxation time, on HSE06's bands with spin–orbit coupling, as our own script fitted them to its levels and r²SCAN's", "program": "The DFT code and BoltzTraP2 26.3.1", "known_error": "In our only tests with gaps over 1 eV in r²SCAN, on three oxides and TiCoSb, whose gaps reach 2.2 eV, it fell short of all 14 measured coefficients, typically by a third."}, "notes": ["BoltzTraP2 interpolated the bands from 267 k-points that symmetry leaves distinct, and misses further points near the edges by about 2 meV.", "Each mass is that of one parabolic band with as many holes and the same conductivity or Seebeck coefficient.", "While one sign of carrier conducts, the coefficient depends on how the relaxation time changes with energy, and not on its length. The second set of values has scattering in proportion to the density of states, which in doped crystals missed measurements by more, nearly always falling short, and sometimes had the wrong sign.", "Doping only moves the Fermi level in the static crystal's bands, which is crude at 10²¹ per cm³. Phonon drag and polarons are left out, and whether the crystal can be so doped or so heated isn't calculated.", "The remaining notes are on the crystal's structure and ground state.", "The gap in r²SCAN is typically 20 to 30% too narrow, by our tests."], "caution": "Some of these results are doubtful; see the notes after them.", "values": {"net_doping_per_cm3": [1e+18, 1e+19, 1e+20, 1e+21], "seebeck_coefficient_microvolt_per_K": {"300 K": [634, 436, 241, 76], "600 K": [713, 515, 318, 134], "900 K": [760, 562, 364, 175]}, "seebeck_coefficient_with_scattering_by_density_of_states_microvolt_per_K": {"300 K": [592, 395, 207, 58], "600 K": [679, 481, 286, 109], "900 K": [727, 529, 332, 146]}, "conductivity_over_relaxation_time_1e18_per_ohm_m_s": {"300 K": [0.043, 0.43, 4.3, 42], "600 K": [0.042, 0.42, 4.2, 42], "900 K": [0.042, 0.42, 4.2, 41]}, "fermi_level_below_the_valence_band_top_eV": {"300 K": [-0.12, -0.06, 0.0, 0.12], "600 K": [-0.3, -0.18, -0.06, 0.11], "900 K": [-0.5, -0.32, -0.14, 0.08]}, "conductivity_mass_in_electron_masses": {"300 K": [0.65, 0.65, 0.65, 0.67], "600 K": [0.66, 0.66, 0.67, 0.68], "900 K": [0.68, 0.68, 0.68, 0.69]}, "seebeck_mass_in_electron_masses": {"300 K": [3.0, 3.0, 2.9, 2.6], "600 K": [2.7, 2.7, 2.7, 2.6], "900 K": [2.6, 2.6, 2.6, 2.6]}, "highest_power_factor_over_relaxation_time_1e10_W_per_m_K2_s": {"300 K": 31, "600 K": 75, "900 K": 120}, "doping_at_that_power_factor_per_cm3": {"300 K": 3e+20, "600 K": 8e+20, "900 K": 1e+21}, "seebeck_coefficient_at_that_power_factor_microvolt_per_K": {"300 K": 151, "600 K": 150, "900 K": 175}, "gap_of_these_bands_eV": 2.22}, "structure": {"cell": {"a": 4.356}, "sites": [["Si", "4a", 0, 0, 0], ["C", "4c", 0.25, 0.25, 0.25]], "relaxed_in": "r²SCAN", "starting_structure": "a measured one from the Crystallography Open Database"}, "ground_state": {"method": "r²SCAN", "program": "dft", "energy_above_hull_meV_per_atom": 0, "magnetic_order": "none"}, "notes_on_the_results": {"notes": ["The bands are r²SCAN's, corrected by a fit to HSE06's own levels at 64 k-points. Near the edges the fit misses a point that is left out of it by about 1 meV, on average.", "The bands have a gap of 2.22 eV, against a gap of 1.71 eV in r²SCAN with spin–orbit coupling.", "Within 0.3 eV of their top, the valence bands have maxima at Γ (one valley, shared by 3 bands).", "The highest power factor is sought among the dopings of 10¹⁷ to 10²¹ per cm³ that give the coefficient the carriers' own sign, and leave the Fermi level within 0.5 eV of the gap. At 900 K it is still rising at one of those limits.", "The remaining notes are on the crystal's structure and ground state.", "One structure of this formula that might lie lower, SiC (space group R3m, with 98 atoms in its primitive cell), went uncalculated, so the energy above the hull may be too low."]}, "run_times": {"this_property": ["r²SCAN+SOC single point with band energies, 6 runs (2 atoms, 432 k-points): from 2 s (bands at 16 k-points) to 4 s (bands at 113 k-points) on 4 vCPUs, summing to 18 s.", "Gaussian-process model of a hybrid's correction to the bands, 3 runs: 1 to 2 s each on 4 vCPUs (AMD EPYC), summing to 4 s.", "HSE06+SOC single point with band energies, 2 runs (2 atoms, 6×6×6 k-mesh, light settings): 29 s (bands at 20 k-points) and 53 s (bands at 28 k-points) on 16 vCPUs (AMD EPYC).", "BoltzTraP2, band interpolation and Boltzmann transport (2 atoms, 8 bands, 267 irreducible k-points): 49 s on 4 vCPUs (AMD EPYC).", "BoltzTraP2, band interpolation and search for valleys (2 atoms, 8 bands, 267 irreducible k-points): 59 s on 4 vCPUs (AMD EPYC).", "Together these used 31 vCPU-minutes."]}}